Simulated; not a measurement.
{"property": "capture of carriers at a defect's level", "host": "cubic BN", "formula": "BN", "space_group": "F-43m", "defect": "vanadium (V, which isn't a vacancy) on a site of B", "symbol": "V_B", "level": "(0/-1)", "series": ["Capture at the levels of V_B in cubic BN", "Capture at the (0/-1) level of V_B in cubic BN, alone and with a neighbouring defect", "Capture at the (0/-1) level of defects on a site of B in cubic BN", "Capture at the (0/-1) level of V on a cation's site, in several hosts"], "method": "Every value is calculated by DFT, and not measured, in our plane-wave PAW DFT code. Each is under its method's name: the screened hybrid HSE06; DD-r²SCAN, which is r²SCAN with a share of 1/ε∞ = 0.224 of unscreened exact exchange; the middle-range hybrid HISS; or plain r²SCAN, whose gap is too narrow. The cell has 216 sites, on r²SCAN's lattice, with one mean-value k-point and smooth cutoffs centred on 480 eV (HSE06 and HISS) and 510 eV (DD-r²SCAN and r²SCAN). Each charge's start came from a search of many sites, shapes and spins in r²SCAN and HSE06. HSE06 relaxed those starts. To find two states that a downhill path joins, one charge's structure is then given the other charge and relaxed. Each method relaxed both states at those spins, and followed each along the line through the minima, with closed shells kept unpolarised. Lower electronic states were searched for at both minima's structures, and not at the other points. The points take a looser SCF tolerance than the default, which moved a test's energy by under 0.2 meV. Where the carrier leaves its orbital on the defect, the difference of the two curves is extended as a straight line. Levels have Kumagai and Oba's correction (Phys. Rev. B 89, 195205), and count from that method's own band edges. The ions beyond the cell are added, as a second vibration that a point charge displaces, to the relaxation energies, Huang–Rhys factors, light, barriers and cross-sections. Cross-sections follow Alkauskas, Yan and Van de Walle (Phys. Rev. B 90, 075202), on each method's anharmonic curves. All take HSE06's electron–phonon coupling with the bands within 26 meV of the edge, uncorrected for the cell's charge, and a point charge's Sommerfeld factor at HSE06's harmonic mean mass. That analysis is by our own code. There is no spin–orbit coupling, dispersion term, vibrational entropy or narrowing of the gap by vibrations.", "lab_check": {"result": "This kind missed most of the marks that were set before it was compared with measurements. Only its levels passed. The figures are HSE06's, mostly for Si, Ge and GaN, and no gate oxide or silicon nitride was checked.", "levels": "Passed in HSE06 and DD-r²SCAN, and missed in the other two. 55 of 57 were found, and missed by 0.13 eV on average (10% of the gap), and by up to 0.67. DD-r²SCAN's missed by 0.13, HISS's by 0.18 and r²SCAN's by 0.28. Differences within a host missed by 0.14 eV, which is 90% of their mean size, though those over 0.2 eV had the right sign in 93% of pairs. The only three in oxides (Ga₂O₃ and ZnO) were all about 0.4 eV too shallow (34 to 71% of their depth). HSE06's gaps of GaN and AlN are 8% too narrow, and the other hybrids' 5 to 16% too wide. Oxides' gaps may be further off.", "relaxation_energies": "Missed. 20 were too large by 0.17 eV on average (53% of the measured mean), as an offset and not a factor, and the other hybrids' were larger still. In GaN about 0.07 eV of that comes from how the measured ones are defined. Changes within a host were good to 28%, and those over 0.1 eV had the right sign in 96% of pairs. Ten phonon energies were 37% too low, largely as they leave out the ions beyond the cell.", "light": "Missed. All 16 energies were too low, by 0.45 eV on average (17%; DD-r²SCAN's missed by 12% and HISS's by 11%) and by up to 1.3 in ZnO, though changes over 0.2 eV within a host all had the right sign. Ten widths in GaN were within 11% on average, but their order was unreliable.", "cross_sections": "Missed badly. 30 of 44 got a value. The 16 that release under three times their relaxation energy were off by a median factor of 10, and by up to 10⁵. The other 14 were off by a median factor of about 6,000, and by up to 10¹⁰ or more, nearly all too low, as were all 7 at attractive centres.", "barriers": "Missed. The cross-sections' own had a value for only 11, which missed by 0.02 eV on average, or as much as their size. Of the 16 classical barriers on the curves, 8 were under 0.1 eV, and the rest were 0.12 to 2.3 eV. So a high barrier or a small cross-section here doesn't show that the real capture is slow."}, "known_error": "A random sample, of 69 levels of 25 defects, was repeated in HSE06 in a cell about twice as large, at one k-point. In gaps over 2 eV the levels moved by 0.3% of the gap on average, the relaxation energies by 1.5% of their mean and the barriers by 5% of theirs. In narrower gaps those were 1.3%, 7% and 27%, the last mostly in a few cases. Cross-sections typically moved under twofold, but at worst by over 10⁵ (in Ge). By the later, fuller set of those repeats, about one in nine distances between the minima, and one in seven Huang–Rhys factors, moved by 10% or more. Searching 26 crossings in all coordinates changed their barriers by about 20% of their mean, and lowered 5 by over 0.1 eV. In a small cell, VASP's HSE06 repeated 172 sums of the two relaxation energies to 0.3% of their mean in the wider gaps, and to 0.5% in the narrower. In one more it ended in another electronic state, and was 55% higher. A barrier that rests on an extended curve is rough. Searching 47 defects again, with three times the random moves, found a state that was over 0.1 eV lower at 5 of their 154 stable charges (3%), all in oxides.", "definitions": "Q is the mass-weighted distance along the straight line from the higher charge's minimum (x = 0) to the lower's (x = 1). A charge's relaxation energy is its energy at the other's structure above its own minimum. Its phonon energy is from the cell's curvature along Q about that minimum, and its Huang–Rhys factor counts the phonons in its relaxation. A barrier on the curves is the least classical energy at which the two states meet, with the carrier at its band's edge. Tunnelling or a crossing off the line can make a real activation energy far lower, and a repulsive centre's field adds to it. Marcus's is (released − λ)²/4λ, for the mean relaxation energy λ, where the two are within twofold. A capture is inverted if it releases more than the final charge's relaxation energy. Light's energies are vertical ones, between the level and that band's edge. They're given where they lie in the gap and both charges keep the carrier on the defect, and don't show that it glows. A width is at half height, for a Gaussian. It takes one vibration along the line for all those in the cell, and so is narrower than they would give wherever soft and stiff ones both take part. A cross-section is for direct capture by many phonons alone, into one final structure, and is the coefficient over √(3kT/m), with the density-of-states mass. It leaves out capture through excited or hydrogen-like states, other vibrations, Auger capture and light, so a real one can be far larger. The carrier is taken to be in its band, though many oxides trap holes by themselves. A host's atom between the sites, with an empty site beside it, has sometimes just swung aside by about 1 Å, with its bonds whole. A small v is a vacancy.", "band_gap_eV": {"HSE06": 5.79, "DD-r²SCAN": 6.68, "HISS": 6.65, "r²SCAN": 5.0}, "level_above_valence_band_eV": {"HSE06": 5.45, "DD-r²SCAN": 5.88, "HISS": 5.91, "r²SCAN": 4.89}, "distance_between_the_minima_u½Å": {"HSE06": 0.71, "DD-r²SCAN": 0.85, "HISS": 0.8, "r²SCAN": 0.73}, "longest_move_of_an_atom_Å": {"HSE06": 0.09, "DD-r²SCAN": 0.11, "HISS": 0.11, "r²SCAN": 0.09}, "part_of_each_relaxation_energy_from_ions_beyond_the_cell_eV": 0.15, "states": [{"charge": 0, "net_spin_μB": 2, "structure_in_HSE06": "One V lies on a 4-fold site of B, with 4 N at 1.82 Å.", "relaxation_energy_eV": {"HSE06": 0.49, "DD-r²SCAN": 0.55, "HISS": 0.57, "r²SCAN": 0.44}, "phonon_energy_meV": {"HSE06": 74, "DD-r²SCAN": 69, "HISS": 75, "r²SCAN": 67}, "Huang_Rhys_factor": {"HSE06": 5.5, "DD-r²SCAN": 6.8, "HISS": 6.6, "r²SCAN": 5.2}}, {"charge": -1, "net_spin_μB": 3, "structure_in_HSE06": "One V lies on a 4-fold site of B, with 4 N at 1.85 to 1.87 Å.", "relaxation_energy_eV": {"HSE06": 0.46, "DD-r²SCAN": 0.53, "HISS": 0.56, "r²SCAN": 0.39}, "phonon_energy_meV": {"HSE06": 72, "DD-r²SCAN": 68, "HISS": 74, "r²SCAN": 64}, "Huang_Rhys_factor": {"HSE06": 5.2, "DD-r²SCAN": 6.5, "HISS": 6.4, "r²SCAN": 4.7}}], "electron_capture": {"reaction": "V_B(0) + e⁻ → V_B(-1)", "centre": "neutral", "energy_released_eV": {"HSE06": 0.34, "DD-r²SCAN": 0.8, "HISS": 0.74, "r²SCAN": 0.11}, "barrier_rests_on_an_extended_curve_in": "DD-r²SCAN and HISS", "barrier_on_the_curves_eV": {"HSE06": 0.01, "DD-r²SCAN": 0.04, "HISS": 0.02, "r²SCAN": 0.06}, "Marcus's_barrier_eV": {"HSE06": 0.01, "DD-r²SCAN": 0.03, "HISS": 0.01, "r²SCAN": 0.06}, "emitted_light_eV": {"DD-r²SCAN": 0.27, "HISS": 0.18}, "absorbed_light_that_frees_the_carrier_eV": {"HSE06": 0.83, "DD-r²SCAN": 1.36, "HISS": 1.31, "r²SCAN": 0.54}, "direct_multiphonon_cross_section_at_300_K_cm²": {"HSE06": 2.9e-14, "DD-r²SCAN": 2.8e-14, "HISS": 3.3e-14, "r²SCAN": 8.6e-15}, "its_range_among_the_hybrids_in_decades": 0.1, "in_HSE06": {"coupling_eV_per_u½Å": 0.23, "coupling_taken_at": "V_B(-1)", "Sommerfeld_factor_at_300_K": 1.0, "coefficient_at_300_K_cm³_per_s": 5.2e-07, "cross_section_cm²": {"150 K": 4.2e-14, "450 K": 2.2e-14}, "its_activation_energy_near_300_K_eV": -0.02}}, "hole_capture": {"reaction": "V_B(-1) + h⁺ → V_B(0)", "centre": "attractive", "energy_released_eV": {"HSE06": 5.45, "DD-r²SCAN": 5.88, "HISS": 5.91, "r²SCAN": 4.89}, "barrier_on_the_curves_eV": {"HSE06": "over 2.5", "DD-r²SCAN": "over 2.5", "HISS": "over 2.5", "r²SCAN": "over 2.5"}, "Marcus's_barrier_eV": {"HSE06": "over 2.5", "DD-r²SCAN": "over 2.5", "HISS": "over 2.5", "r²SCAN": "over 2.5"}, "emitted_light_eV": {"HSE06": 4.96, "DD-r²SCAN": 5.32, "HISS": 5.34, "r²SCAN": 4.46}, "its_width_at_0_K_eV": {"HSE06": 0.53, "DD-r²SCAN": 0.54, "HISS": 0.56, "r²SCAN": 0.5}, "absorbed_light_that_frees_the_carrier_eV": {"DD-r²SCAN": 6.4, "HISS": 6.47}, "doubts_on_the_cross_section": "In HSE06 the capture releases over three times its relaxation energy, where one vibration gives far too little, and other routes usually take over. The coupling is that of one of several orbitals of nearly the same energy, so the carrier's own may differ. An attractive centre often captures much faster through its hydrogen-like states.", "direct_multiphonon_cross_section_at_300_K_cm²": {"HSE06": "under 1e-24", "DD-r²SCAN": "under 1e-24", "HISS": "under 1e-24", "r²SCAN": "under 1e-24"}, "in_HSE06": {"coupling_eV_per_u½Å": 0.0005, "coupling_taken_at": "V_B(0)", "Sommerfeld_factor_at_300_K": 16.0}}, "agreement_between_methods": {"the_level_lies": {"in the gap's upper half": "HSE06, DD-r²SCAN, HISS and r²SCAN"}, "the_lower_barrier_on_the_curves_is": {"the electron's": "HSE06, DD-r²SCAN, HISS and r²SCAN"}, "the_electron's_capture_is": {"not inverted": "HSE06 and r²SCAN", "inverted": "DD-r²SCAN and HISS"}, "the_hole's_capture_is": {"inverted": "HSE06, DD-r²SCAN, HISS and r²SCAN"}, "range_of_λ_among_the_hybrids_as_percent_of_its_mean": 18}, "atoms_in_HSE06": {"orbital_that_takes_the_carrier": "By Löwdin's projections at x = 0.5 and one k-point, which can make like atoms differ, it has 52% on V1 (mostly d) and 9% on N4 (mostly p), and 4% on the half of the atoms that is furthest from the defect.", "bonds_and_near_distances_that_change_most_Å_from_0_to_-1": ["N1–V1 1.823 → 1.867", "N2–V1 1.823 → 1.867", "N3–V1 1.823 → 1.866", "B3–N3 1.524 → 1.491", "N2–B2 1.524 → 1.492", "B1–N1 1.524 → 1.492"], "columns": "atom | place at x = 0, in Å from the defect's middle | move to x = 1, in Å | moments at x = 0 and 1, in μB | Bader charges likewise", "nearest_atoms": ["V1 | 0.00 0.00 0.00 | -0.04 -0.04 0.04 | 1.68 2.19 | 1.66 1.41", "N1 | 1.05 1.05 1.05 | 0.01 0.01 0.00 | 0.03 0.06 | -2.12 -2.22", "N2 | 1.05 -1.05 -1.05 | 0.02 0.00 -0.02 | 0.03 0.06 | -2.12 -2.22", "N3 | -1.05 1.05 -1.05 | 0.00 0.02 -0.02 | 0.03 0.06 | -2.12 -2.22", "N4 | -1.05 -1.05 1.05 | -0.05 -0.05 0.05 | 0.03 0.06 | -2.12 -2.22", "B1 | 1.85 1.85 0.03 | -0.02 -0.02 -0.01 | 0.01 0.03 | 2.24 2.24", "B2 | 1.85 -0.03 -1.85 | -0.02 0.01 0.02 | 0.01 0.03 | 2.24 2.24", "B3 | -0.03 1.85 -1.85 | 0.01 -0.02 0.02 | 0.01 0.03 | 2.24 2.24"]}, "curves_in_HSE06": {"columns": "x | Q in u½Å | the cell's energy in eV above its own minimum, of V_B(0) | of V_B(-1). Brackets mark a point that the curve leaves out, as one charge's electrons are changing their state there or before it, and a dash one that wasn't obtained.", "points": ["-2.78 | -1.99 | 2.597 | –", "-2.04 | -1.46 | 1.398 | –", "-1.33 | -0.95 | 0.599 | –", "-0.64 | -0.46 | 0.140 | (0.718)", "0.00 | 0.00 | 0.000 | 0.306", "0.25 | 0.18 | 0.021 | 0.174", "0.50 | 0.36 | 0.084 | 0.078", "0.75 | 0.54 | 0.190 | 0.020", "1.00 | 0.71 | 0.337 | 0.000", "1.67 | 1.19 | 0.933 | 0.144", "2.36 | 1.68 | 1.861 | 0.604", "3.06 | 2.19 | 3.119 | 1.401", "3.80 | 2.71 | 4.776 | 2.600"]}, "host_crystal": {"primitive_cell_Å": ["1.8049 -1.8049 0.0000", "-1.8049 0.0000 -1.8049", "1.8049 1.8049 0.0000"], "supercell_matrix": [[-3, 0, 3], [-3, 0, -3], [-3, -6, -3]], "nearest_image_Å": 10.8, "means_over_directions_in_r²SCAN": {"optical_permittivity": 4.46, "static_permittivity": 6.93, "mean_longitudinal_optical_phonon_meV": 161}, "masses_of_one_band_and_valley_in_HSE06": {"electron": {"density_of_states": 0.41, "harmonic_mean": 0.37}, "hole": {"density_of_states": 1.0, "harmonic_mean": 0.49}}}, "run_times": ["HSE06 relaxation and search for lower electronic states in our DFT code, 3 runs (216 atoms): 20 to 51 s each on one H100.", "HSE06 in our DFT code: both charges' relaxations, the points of both curves, and the searches for lower electronic states (216 atoms): 193 s on one H100.", "HSE06 relaxation of the perfect supercell, and band edges in the primitive cell, in our DFT code (216 atoms): 10 s on one H100.", "HSE06 electron–phonon couplings with the band edges in our DFT code (216 atoms): 112 s on one H100.", "DD-r²SCAN in our DFT code: both charges' relaxations, the points of both curves, and the searches for lower electronic states (216 atoms): 230 s on one H100.", "DD-r²SCAN relaxation of the perfect supercell, and band edges in the primitive cell, in our DFT code (216 atoms): 12 s on one H100.", "HISS in our DFT code: both charges' relaxations, the points of both curves, and the searches for lower electronic states (216 atoms): 269 s on one H100.", "HISS relaxation of the perfect supercell, and band edges in the primitive cell, in our DFT code (216 atoms): 22 s on one H100.", "r²SCAN in our DFT code: both charges' relaxations, the points of both curves, and the searches for lower electronic states (216 atoms): 641 s on 32 vCPUs (AMD EPYC 9755).", "r²SCAN relaxation of the perfect supercell, and band edges in the primitive cell, in our DFT code (216 atoms): 12 s on 32 vCPUs (AMD EPYC 9755)."]}